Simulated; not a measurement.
{"formula": "ZrTaMn2Ir2Al2", "space_group": "P-4m2", "property": "Mössbauer parameters", "of": {"nucleus": "193Ir"}, "method": {"name": "r²SCAN", "program": "dft", "known_error": "These runs use the DFT code's usual PAW data, as the ground state did."}, "notes": ["The hyperfine field rests on the calculated magnetic order, leaves out its orbital and dipolar parts, which can be as large, and isn't given as a value. It has hardly been tested at this nucleus, and may be several times off.", "Spin–orbit coupling is left out, which can move the gradients at and beside Ta and Ir. In our tests it moved some heavy elements' by next to nothing, and Bi's in Bi₂Se₃ by over half.", "The gradients are those of the magnetic state, whose order, uneven filling of the orbitals or slight distortion can give a site a gradient or an asymmetry that the structure's symmetry forbids.", "The remaining notes are on the crystal's structure and ground state.", "r²SCAN can give a metal moments that are too large, or that the real one lacks, and can choose the wrong order."], "structure": {"cell": {"a": 4.426, "c": 6.315}, "sites": [["Zr", "1a", 0, 0, 0], ["Ta", "1c", 0.5, 0.5, 0.5], ["Mn", "2g", 0, 0.5, 0.258], ["Ir", "2g", 0, 0.5, 0.7395], ["Al", "1b", 0.5, 0.5, 0], ["Al", "1d", 0, 0, 0.5]], "relaxed_in": "r²SCAN", "starting_structure": "a calculated one from the Open Quantum Materials Database"}, "values": {"sites": {"Ir": {"isomer_shift_mm_per_s": 0.95, "quadrupole_splitting_mm_per_s": -0.2, "Vzz_1e21_V_per_m2": -1.31, "asymmetry": 0.29, "Vzz_axis": "at right angles to c", "contact_hyperfine_field_T": null}}}, "ground_state": {"method": "r²SCAN", "program": "dft", "energy_above_hull_meV_per_atom": 85, "magnetic_order": "antiferromagnetic"}, "notes_on_the_results": {"notes": ["The parameters are for atoms at rest. Velocities are for the γ ray of 73 keV. The splitting has the sign of eQVzz, for the ground level's tabulated quadrupole moment Q of +751 mb (Stone, IAEA, INDC(NDS)-0833, 2021).", "At Ir the calculation gives a contact hyperfine field of size 2.8 T.", "By Löwdin's projections in the DFT code, Ir's d orbitals hold 8.00 electrons, and dxy + dx²−y² − (dxz + dyz)/2 − dz² is −0.05, with z along the axis of Vzz. These counts move charge from anions to cations, so they compare only between sites with like neighbours, and to about 0.03 electron. A positive imbalance makes Vzz more positive, but uneven p orbitals, which aren't counted, often outweigh it.", "The isomer shift is against Ir metal, from the density at the nucleus by a straight line that is fitted to the measured shifts of 7 sites. So few sites make the known error itself unsure, and five of them are complex ions, which we calculated in salts of our own choice."]}, "run_times": {"this_property": ["r²SCAN single point with electric field gradients (8 atoms, 3,042 k-points, spin-polarised): 2.6 min on 16 vCPUs (Intel Xeon).", "r²SCAN single point with electric field gradients on a coarser k-mesh as a check (8 atoms, 1,400 k-points, spin-polarised): 8.4 min on 4 vCPUs (Intel Xeon).", "r²SCAN single point (8 atoms, 720 k-points, spin-polarised): 51 s on 16 vCPUs (Intel Xeon).", "Together these used 89 vCPU-minutes."]}}